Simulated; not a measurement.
{"title": "H₂O breaking the Ge–Ge back bond of (*Ge)₃Ge(NH₂), on Ge(111), with one H on each top Ge atom", "sort": "cleavage of a back bond", "process": "chemical etching, by neutral molecules or atoms in a vacuum, with no ions, light or solvent", "equation": "(*Ge)₃Ge(NH₂) + H₂O(g) → (*Ge)₂Ge(NH₂)(OH) + *GeH", "notation": "A star marks an atom that is bound to the rest of the solid, a dot a dangling bond, and (g) one molecule or atom in the gas.", "surface": "Ge(111), with one H on each top Ge atom. On the reacting Ge atom, NH₂ took the place of H.", "molecules": ["H₂O, water"], "series": [{"series": "A molecule breaks one of a surface atom's bonds (the proton's relay: none; the surface: Ge(111), with one H on each top Ge atom; the site: 1; the bond: to *Ge (a back bond); the atom's end groups: (NH₂); the atom's bonds to the solid: 3)", "what_changes": "the etchant", "here": "H₂O"}, {"series": "A molecule breaks one of a surface atom's bonds (the etchant: H₂O; the proton's relay: none; the surface: Ge(111), with one H on each top Ge atom; the site: 1; the bond: to *Ge (a back bond); the atom's bonds to the solid: 3)", "what_changes": "the atom's end groups", "here": "(NH₂)"}, {"series": "A molecule breaks one of a surface atom's bonds (the etchant: H₂O; the proton's relay: none; the atom's end groups: (NH₂); the atom's bonds to the solid: 3; the kind of bond: one to the solid)", "what_changes": "the surface and its site, and where an atom has unlike bonds the one that breaks", "here": "Ge(111), with one H on each top Ge atom; site 1; (*Ge)₃Ge(NH₂); bond to *Ge (a back bond)"}], "method": {"slab": "The slab was cut from the bulk crystal, with 3 bilayers and an H-capped back. The lowest bilayer and its H are held. For this record DFT relaxed all but the 27 held atoms of the slab's 74 (Ge₅₄NH₁₉), in a periodic cell of 12.00 by 12.00 Å at 120° (1.25 nm²) that is 27.5 Å high. The cell's sides and the held atoms' places were set beforehand, with our DFT code, another plane-wave PAW code.", "dft": "Plane-wave PAW DFT in VASP 6.6.1, with a cutoff of 500 eV, a 2×2 mesh of k-points shifted from Γ by 0.5 and 0.5 of a step, Gaussian smearing of 0.01 eV and a dipole correction. Each gas is one molecule in a box, at the same cutoff. The PAW datasets are VASP's Ge_GW, Ge_d, H_GW, N_GW_new and O_GW_new, whose projectors are applied in real space on slabs. Of an element's two, the one with the d shell as valence is for its atoms in the bonds that the search named, those that leave, those bound to N, O or F before the step, and a gas's. Structures were converged on r²SCAN+rVV10's own forces, to 0.03 eV/Å unless a doubt says otherwise, by our optimiser, in which a learned potential only chooses the next point. Each energy is then a single point from a fresh start, with its total moment held at a whole number. Where a closed shell on a slab had orbitals that polarise easily, or a narrow gap, a start with opposed moments was tried too, and a triplet if that won, if the gap was narrow or, in r²SCAN+rVV10, if one atom had filled and empty levels close together. A molecule with a small gap was tried at other total moments. Other methods began from r²SCAN+rVV10's moments, and on a slab kept an open shell's total. The lowest state is given, and that search can miss a lower one. The values in HSE06-D3(BJ), rev-vdW-DF2 and RPBE are such single points on r²SCAN+rVV10's structures, and not those methods' own minima or saddles. RPBE has no dispersion term, so can put a state that dispersion binds, as it does a large adsorbed molecule, far too high. Short launches in RPBE start each run, seed its spins, and print the charges of r²SCAN+rVV10's orbitals, which they then hold still. Their energies and forces, of which VASP can warn, aren't used. HSE06's exact exchange is on VASP's coarser grid (PRECFOCK = Fast), which by an estimate puts about 1% of such cases off by 0.02 to 0.05 eV, or over 10% of a small value.", "search": "Paths were searched with the potential PET-MAD (PET-MAD-S 1.6, learned from r²SCAN without spin), with D3(BJ) added. From 3 choices of reacting atoms it relaxed 112 poses with the bonds half made, tried to climb from 16 of them to saddles, and drove the bonds from 10 other starts, and found 21 paths, repeats included. 2 of the lowest paths were then tried in DFT. The record gives one that runs downhill from the gas if there is one, and otherwise the lowest, preferring those without side reactions. Each saddle has a negative curvature in DFT, and was followed down on both sides. A lower path, or another reaction altogether, may exist. Any barrier between the gas and the path's start wasn't searched for in DFT. Beside those counts, a second search from 38 new starts, with another learned potential, offered DFT no further path. The lowest product was also sought by a second search, from new starts.", "clusters": "A value “on a cluster” is the slab's in HSE06-D3(BJ), plus the named method's less HSE06-D3(BJ)'s on H19Ge7NO, which is cut from each structure around the reacting atoms, with H on its 13 cut bonds. A gas is its own cluster. Those runs are PySCF's, all-electron and scalar-relativistic (X2C), with density fitting and no counterpoise correction. The functionals are in x2c-TZVPPall with added diffuse functions, and the VV10 and rVV10 terms are evaluated on densities that were converged without them. Whatever the cluster leaves out, such as most of a molecule's binding by dispersion, stays the hybrid's. As a test of the cut, the change from r²SCAN+rVV10 to HSE06-D3(BJ) in the barrier differs by 0.02 eV between cluster and slab, or 1% of that value. In six steps of deposition, ωB97M-V's values on a cluster lay a mean 0.07 eV (6%) from its values on the whole slab in our DFT code, mostly binding more, and 0.19 eV (25%) for one adsorption.", "zero_point_terms": "They are harmonic, from the vibrations of 15 atoms at and around the reacting bonds, with all the others held. DFT's are from central differences of 0.03 Å, which soften the turning of an X–H, so that a free H₂'s or HF's reads up to about 200i cm⁻¹. "}, "known_errors": ["Where 17 saddles from the same search were set against experiments, mostly for small molecules on silicon and metals, r²SCAN+rVV10's energy from the gas was off by 0.38 eV on average (70% of their mean size), and too low in 16. Against seven measured activation energies of eliminations from silanes, halodisilanes and germanes in the gas, r²SCAN+rVV10 with zero-point terms was off by 0.18 eV on average (8%), and missed our mark on the changes between like reactions (0.28 eV off, or about 100% of their mean size). On those molecules ωB97M-V (7%) and CCSD(T) (5%) met our marks. The highest step of one atom's removal didn't predict the measured activation energies of eight whole etches of Si and SiO₂, and missed our mark. Three of those, all by halogens or their atoms, had a stage for which no path to a stable product was found, and the other five were off by 0.8 eV on average (about 80%). These checks, and any counts of repeated searches, are from calculations in our DFT code, another code. The quickest 26 of 28 steps that were searched afresh in both codes had the same sort of outcome, though in one a search found only a part of the path. Their r²SCAN+rVV10 barriers and other energies differed by a mean 0.018 eV (under 2%), and by at most 0.05 eV but for two reaction energies (0.13 and 0.28 eV), whose searches probably found different products. The other 2 weren't compared.", "In a random 44 steps with a whole barrier, a harder search from another seed moved that by a mean 0.04 eV (3%), and lowered no highest saddle by over 0.05 eV, but in two it found only a barrier 0.3 or 0.5 eV (5 or 48%) higher. Of eight with a partial or stray path, it lowered one by 1.05 eV (75% of those barriers' mean). Of 11 with no barrier, it gave a saddle in one. ", "Energies are electronic ones, extrapolated to no smearing, with no zero-point, thermal or entropy terms and no spin–orbit coupling. They hold for this slab and coverage, and the slab's size wasn't varied for this case."], "reacting_bonds": {"mechanism_searched": "The reacting Ge atom gains OH, and the Ge atom from which it parts gains H.", "site_and_mechanism": "directly", "bonds_to_form": ["Ge46–O75", "Ge39–H76"], "bonds_to_break": ["O75–H76", "Ge46–Ge39"]}, "outcome": "One saddle was found on the path.", "values": [{"quantity": "barrier", "definition": "The energy of the saddle less that of the path's start.", "eV": {"r²SCAN+rVV10": 2.08, "HSE06-D3(BJ)": 2.29, "rev-vdW-DF2": 2.09, "RPBE": 2.41, "ωB97M-V on a cluster": 2.3}, "agreement": "The slab's 3 methods with dispersion span 0.21 eV, or 10% of r²SCAN+rVV10's value.", "zero_point_term_to_add_eV": {"r²SCAN+rVV10": -0.11}}, {"quantity": "saddle's energy from the gas", "definition": "The energy of the saddle less that of the reactants apart. It's negative where the saddle lies below the gas's level.", "eV": {"r²SCAN+rVV10": 1.74, "HSE06-D3(BJ)": 1.95, "rev-vdW-DF2": 1.77, "RPBE": 2.31, "ωB97M-V on a cluster": 1.99}, "agreement": "The slab's 3 methods with dispersion agree on the sign, and span 0.21 eV, or 12% of r²SCAN+rVV10's value. RPBE, without dispersion, has the same sign as r²SCAN+rVV10.", "zero_point_term_to_add_eV": {"r²SCAN+rVV10": -0.04}}, {"quantity": "reverse barrier", "definition": "The energy of the saddle less that of the path's end.", "eV": {"r²SCAN+rVV10": 1.01, "HSE06-D3(BJ)": 1.05, "rev-vdW-DF2": 0.98, "RPBE": 1.03, "ωB97M-V on a cluster": 1.22}, "agreement": "The slab's 3 methods with dispersion span 0.07 eV, or 7% of r²SCAN+rVV10's value.", "zero_point_term_to_add_eV": {"r²SCAN+rVV10": -0.06}}, {"quantity": "adsorption energy", "definition": "The energy of the path's start less that of the reactants apart. It's negative where the gas binds, before it reacts. Only places near the reacting sites were searched.", "eV": {"r²SCAN+rVV10": -0.34, "HSE06-D3(BJ)": -0.34, "rev-vdW-DF2": -0.32, "RPBE": -0.09, "ωB97M-V on a cluster": -0.31}, "agreement": "The slab's 3 methods with dispersion agree on the sign, and span 0.02 eV, or 6% of r²SCAN+rVV10's value. RPBE, without dispersion, has the same sign as r²SCAN+rVV10.", "zero_point_term_to_add_eV": {"r²SCAN+rVV10": 0.07}}, {"quantity": "reaction energy", "definition": "The energy of the path's end less that of the reactants apart. It's negative where the step releases energy. The product is the minimum in which this path ends, and may not be the lowest.", "eV": {"r²SCAN+rVV10": 0.74, "HSE06-D3(BJ)": 0.9, "rev-vdW-DF2": 0.79, "RPBE": 1.28, "ωB97M-V on a cluster": 0.77}, "agreement": "The slab's 3 methods with dispersion agree on the sign, and span 0.16 eV, or 22% of r²SCAN+rVV10's value. RPBE, without dispersion, has the same sign as r²SCAN+rVV10.", "zero_point_term_to_add_eV": {"r²SCAN+rVV10": 0.02}}], "rate_constants": {"about": "log₁₀ of rates in s⁻¹ over one saddle at one site, by harmonic transition-state theory. Each takes its method's energies, and r²SCAN+rVV10's quantum vibrations of the atoms that the zero-point terms cover, with those under 50 cm⁻¹ raised to that. The spread is that of the methods with dispersion. It isn't the whole error, since tunnelling, other paths, anharmonic motion and the other atoms' entropy are left out. None is given where a barrier is too low for the theory, or from a molecule that the method binds by under 3kT. They haven't been checked against measurements, and aren't rates of growth or etching.", "tables": [{"of": "From the gas over the saddle. It's for a free site and an ideal gas at 1 Torr, and holds while adsorbed molecules mostly desorb again. None is given where they would mostly fill the site.", "rates": [{"celsius": 25, "log10_per_second": {"r²SCAN+rVV10": -26.6, "HSE06-D3(BJ)": -30.0, "rev-vdW-DF2": -27.0, "RPBE": -36.2, "ωB97M-V on a cluster": -30.6}, "spread_in_decades": 4.0}, {"celsius": 250, "log10_per_second": {"r²SCAN+rVV10": -14.4, "HSE06-D3(BJ)": -16.4, "rev-vdW-DF2": -14.7, "RPBE": -19.9, "ωB97M-V on a cluster": -16.7}, "spread_in_decades": 2.3}, {"celsius": 600, "log10_per_second": {"r²SCAN+rVV10": -7.8, "HSE06-D3(BJ)": -9.0, "rev-vdW-DF2": -8.0, "RPBE": -11.1, "ωB97M-V on a cluster": -9.2}, "spread_in_decades": 1.4}]}, {"of": "From the path's start over the saddle. The molecule can desorb instead, so this doesn't rank gases by how readily they react.", "rates": [{"celsius": 25, "log10_per_second": {"r²SCAN+rVV10": -22.6, "HSE06-D3(BJ)": -26.0, "rev-vdW-DF2": -22.7, "RPBE": null, "ωB97M-V on a cluster": -26.2}, "spread_in_decades": 3.6}, {"celsius": 250, "log10_per_second": {"r²SCAN+rVV10": -8.5, "HSE06-D3(BJ)": -10.5, "rev-vdW-DF2": -8.6, "RPBE": null, "ωB97M-V on a cluster": -10.6}, "spread_in_decades": 2.1}, {"celsius": 600, "log10_per_second": {"r²SCAN+rVV10": -1.0, "HSE06-D3(BJ)": -2.2, "rev-vdW-DF2": -1.0, "RPBE": null, "ωB97M-V on a cluster": -2.2}, "spread_in_decades": 1.2}]}, {"of": "Backwards from the path's end over the saddle.", "rates": [{"celsius": 25, "log10_per_second": {"r²SCAN+rVV10": -3.5, "HSE06-D3(BJ)": -4.2, "rev-vdW-DF2": -3.0, "RPBE": -3.8, "ωB97M-V on a cluster": -7.0}, "spread_in_decades": 4.0}, {"celsius": 250, "log10_per_second": {"r²SCAN+rVV10": 3.5, "HSE06-D3(BJ)": 3.1, "rev-vdW-DF2": 3.8, "RPBE": 3.3, "ωB97M-V on a cluster": 1.5}, "spread_in_decades": 2.3}, {"celsius": 600, "log10_per_second": {"r²SCAN+rVV10": 7.2, "HSE06-D3(BJ)": 7.0, "rev-vdW-DF2": 7.4, "RPBE": 7.1, "ωB97M-V on a cluster": 6.0}, "spread_in_decades": 1.4}]}]}, "notes": ["A separate search over sites and conformers found no product of this equation alone that lies more than 0.05 eV below this path's."], "states": {"about": "All of these are r²SCAN+rVV10's, unless a key names another method. An atom's number is its place in the cell, and a bonded neighbour is any atom within about 1.3 times the sum of the covalent radii, which at a saddle can be a mere contact. Energies count from the surface before the step, with any arriving gas far away. An imaginary wavenumber is from DFT's curvature along a direction that the optimiser's model gave, so its size is roughly a lower limit. Stiff vibrations are the harmonic ones above 1300 cm⁻¹, of the atoms around the reacting bonds alone. A slab's gap and edges are those of the whole thin slab at its k-points, surface states and underside included, so they aren't the material's own. Those points omit Γ, so they can overstate even the slab's gap, and serve only to compare states. Where a molecule has no bound empty level, its LUMO is a state of its box. The dipole is the whole cell's, and is positive where its positive end is on top. Bader's charges are left out where their basins were doubtful, and on a slab with covalent bonds between like atoms, where their signs can mislead. Hirshfeld's are on another scale, and are usually several times smaller. ", "in_order": [{"state": "the surface before the step", "is": "a minimum", "lengths_Å": {"Ge46–Ge39": 2.43}, "stiff_vibrations_per_cm": [1553, 2049, 2072, 3461, 3550], "bonded_neighbours_Å": {"Ge39": "Ge46 2.43, Ge54 2.44, Ge48 2.44, Ge30 2.44", "Ge46": "N72 1.86, Ge39 2.43, Ge37 2.44, Ge40 2.45"}, "hirshfeld_charges_e": {"Ge39": 0.0, "Ge46": 0.14}, "gap_eV": {"r²SCAN+rVV10": 1.48, "HSE06-D3(BJ)": 1.82}, "band_edges_from_the_vacuum_eV": {"r²SCAN+rVV10": {"highest_filled": -4.58, "lowest_empty": -3.1}, "HSE06-D3(BJ)": {"highest_filled": -4.76, "lowest_empty": -2.95}}, "dipole_e_Å": 0.07}, {"state": "the arriving gas", "is": "a molecule of H₂O", "lengths_Å": {"O75–H76": 0.96}, "stiff_vibrations_per_cm": [1629, 3778, 3882], "bonded_neighbours_Å": {"O75": "H76 0.96, H77 0.96", "H76": "O75 0.96"}, "hirshfeld_charges_e": {"O75": -0.31, "H76": 0.15}, "homo_lumo_gap_eV": {"r²SCAN+rVV10": 7.19, "HSE06-D3(BJ)": 7.95}}, {"state": "the path's start", "is": "a minimum", "energy_eV": -0.34, "lengths_Å": {"Ge46–O75": 3.99, "Ge39–H76": 4.45, "O75–H76": 0.96, "Ge46–Ge39": 2.45}, "stiff_vibrations_per_cm": [1550, 1660, 2094, 2110, 3374, 3447, 3534, 3830], "bonded_neighbours_Å": {"Ge39": "Ge54 2.44, Ge48 2.44, Ge46 2.45, Ge30 2.46", "Ge46": "N72 1.89, Ge40 2.44, Ge37 2.44, Ge39 2.45", "O75": "H76 0.96, H77 0.98", "H76": "O75 0.96"}, "hirshfeld_charges_e": {"Ge39": 0.01, "Ge46": 0.14, "O75": -0.32, "H76": 0.14}, "gap_eV": {"r²SCAN+rVV10": 1.48, "HSE06-D3(BJ)": 1.81}, "dipole_e_Å": 0.03}, {"state": "the saddle", "is": "a saddle", "energy_eV": 1.74, "lengths_Å": {"Ge46–O75": 1.91, "Ge39–H76": 1.72, "O75–H76": 1.25, "Ge46–Ge39": 3.46}, "angles_deg": {"H76–O75–Ge46": 87, "Ge39–Ge46–O75": 59, "O75–H76–Ge39": 176, "Ge46–Ge39–H76": 33}, "imaginary_wavenumber_per_cm": 758, "stiff_vibrations_per_cm": [1328, 1549, 2031, 2056, 3473, 3574, 3704], "bonded_neighbours_Å": {"Ge39": "H76 1.72, Ge30 2.40, Ge48 2.42, Ge54 2.42", "Ge46": "N72 1.85, O75 1.91, Ge37 2.44, Ge40 2.44", "O75": "H77 0.97, H76 1.25, Ge46 1.91", "H76": "O75 1.25, Ge39 1.72"}, "hirshfeld_charges_e": {"Ge39": -0.06, "Ge46": 0.27, "O75": -0.2, "H76": 0.01}, "gap_eV": {"r²SCAN+rVV10": 1.42, "HSE06-D3(BJ)": 1.75}, "dipole_e_Å": 0.15}, {"state": "the path's end", "is": "a minimum", "energy_eV": 0.74, "lengths_Å": {"Ge46–O75": 1.81, "Ge39–H76": 1.54, "O75–H76": 2.4, "Ge46–Ge39": 3.45}, "stiff_vibrations_per_cm": [1552, 2052, 2078, 2088, 3471, 3558, 3755], "bonded_neighbours_Å": {"Ge39": "H76 1.54, Ge30 2.40, Ge48 2.41, Ge54 2.41", "Ge46": "O75 1.81, N72 1.86, Ge40 2.47, Ge37 2.47", "O75": "H77 0.97, Ge46 1.81", "H76": "Ge39 1.54"}, "hirshfeld_charges_e": {"Ge39": 0.06, "Ge46": 0.28, "O75": -0.29, "H76": -0.08}, "gap_eV": {"r²SCAN+rVV10": 1.55, "HSE06-D3(BJ)": 1.88}, "dipole_e_Å": 0.08}]}, "structures": {"about": "Positions in Å of the reacting groups and the atoms that hold them, with the vacuum along +z. The minima and saddles are r²SCAN+rVV10's. The slab is periodic in its plane, so two bonded atoms may be printed a cell apart.", "the path's start": "Ge30 4.00 4.62 11.65; Ge37 2.00 8.08 14.04; Ge39 4.00 4.61 14.11; Ge40 6.02 8.08 14.03; Ge46 4.01 6.94 14.83; Ge48 6.02 3.46 14.86; Ge54 1.99 3.46 14.87; N72 4.06 6.99 16.73; O75 3.91 4.39 17.90; H76 4.65 4.24 18.50; H77 4.05 5.29 17.54", "the saddle": "Ge30 4.00 4.62 11.59; Ge37 1.95 8.14 14.13; Ge39 4.01 4.69 14.00; Ge40 6.06 8.14 14.15; Ge46 4.00 7.84 15.43; Ge48 5.94 3.45 14.77; Ge54 2.09 3.44 14.76; N72 4.14 8.82 17.00; O75 3.76 6.26 16.49; H76 3.92 5.62 15.44; H77 4.52 6.16 17.08", "the path's end": "Ge30 4.00 4.53 11.50; Ge37 2.00 8.16 14.16; Ge39 4.02 4.56 13.89; Ge40 6.02 8.17 14.18; Ge46 4.01 7.61 15.50; Ge48 6.00 3.55 14.82; Ge54 2.03 3.56 14.83; N72 4.11 8.64 17.06; O75 3.89 6.02 16.35; H76 4.04 6.10 13.96; H77 4.17 6.18 17.26"}, "run_times": ["relaxations with the learned potential PET-MAD and D3(BJ) (74 atoms): 61 s on 8 vCPUs (AMD EPYC).", "search for the step's paths with the learned potential PET-MAD and D3(BJ) (77 atoms): 2,055 s on 16 vCPUs (AMD EPYC).", "starts for a second search with the learned potential PET-MAD and D3(BJ) (77 atoms): 197 s on 8 vCPUs (AMD EPYC).", "searches for saddles and their ends with a learned potential, and not DFT (77 atoms): 70 s on one shared H100.", "search for the lowest product with the learned potential PET-MAD and D3(BJ) (77 atoms): 222 s on 16 vCPUs (AMD EPYC).", "first guesses at the step's saddles with the learned potential PET-MAD and D3(BJ) (77 atoms): 261 s on 16 vCPUs (AMD EPYC).", "relaxations with a learned potential, and not DFT (77 atoms): 42 s on one shared H100.", "checks of the proposed structures with the learned potential PET-MAD and D3(BJ) (77 atoms): 18 s on 8 vCPUs (Intel Xeon).", "single points of a molecule or a capped cluster in HSE06-D3(BJ), ωB97M-V, r²SCAN+rVV10, in a triple-zeta basis, in PySCF, 4 runs (25 to 28 atoms): 247 to 348 s each on 16 vCPUs (AMD EPYC).", "single points of a molecule or a capped cluster in HSE06-D3(BJ), ωB97M-V, r²SCAN+rVV10, in a triple-zeta basis, in PySCF (3 atoms): 12 s on 8 vCPUs (AMD EPYC)."]}